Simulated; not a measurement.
{"formula": "CaMnRuO6", "space_group": "P312", "property": "electric field gradients and quadrupole couplings", "method": {"name": "r²SCAN+U (U = 1.7 eV on Mn)", "program": "dft", "known_error": "In our tests on 74 crystals, none a known magnet or with a U, 83 quadrupole couplings lay typically 10% from the measured ones, but small ones can be far off, and in four salts with nearly degenerate d orbitals Fe's Mössbauer splittings were mostly 1.6 to 3 times too large."}, "notes": ["The gradients are for atoms at rest. Vzz is the tensor's principal value of largest size. A coupling is the size of eQVzz/h, for the isotope's tabulated quadrupole moment Q (Stone, IAEA, INDC(NDS)-0833, 2021).", "The gradients are those of the magnetic state, whose order, uneven filling of the orbitals or slight distortion can give a site a gradient or an asymmetry that the structure's symmetry forbids. Where it makes a site's atoms differ, the largest is given. An NQR line leaves out the hyperfine field of that order, which would split it.", "The remaining notes are on the crystal's structure and ground state.", "r²SCAN+U can choose the wrong magnetic order, or give one to a crystal that really has none."], "caution": "Some of these results are doubtful; see the notes after them.", "values": {"sites": {"Ca": {"Vzz_1e21_V_per_m2": -1.23, "asymmetry": 0.0, "isotope": "43Ca", "quadrupole_coupling_size_MHz": 1.22, "highest_NQR_line_MHz": 0.261}, "Mn": {"Vzz_1e21_V_per_m2": 0.63, "asymmetry": 0.0, "Vzz_axis": "along c", "isotope": "55Mn", "quadrupole_coupling_size_MHz": 5.05, "highest_NQR_line_MHz": 1.51}, "Ru": {"Vzz_1e21_V_per_m2": -0.79, "asymmetry": 0.0, "isotope": "101Ru", "quadrupole_coupling_size_MHz": 8.79, "highest_NQR_line_MHz": 2.64}, "O": {"Vzz_1e21_V_per_m2": -3.38, "asymmetry": 0.95, "isotope": "17O", "quadrupole_coupling_size_MHz": 2.09, "highest_NQR_line_MHz": 0.558}}}, "structure": {"cell": {"a": 5.021, "c": 4.993}, "sites": [["Ca", "1a", 0, 0, 0], ["Mn", "1d", "1/3", "2/3", 0.5], ["Ru", "1f", "2/3", "1/3", 0.5], ["O", "6l", 0.0036, 0.3747, 0.7088]], "relaxed_in": "r²SCAN+U (U = 1.7 eV on Mn)", "starting_structure": "a calculated one from the Alexandria database"}, "ground_state": {"method": "r²SCAN+U", "program": "dft", "energy_above_hull_meV_per_atom": 35, "magnetic_order": "ferrimagnetic", "kind_of_order_is_decided_in_this_method": false}, "notes_on_the_results": {"notes": ["By Löwdin's projections, Mn's d orbitals hold 4.98 electrons, and dxy + dx²−y² − (dxz + dyz)/2 − dz² is +0.04, with z along the axis of Vzz. These counts move charge from anions to cations, so they compare only between sites with like neighbours, and to about 0.03 electron. A positive imbalance makes Vzz more positive, but uneven p orbitals, which aren't counted, often outweigh it.", "At Ca, Ru and O, a coarser mesh of k-points may change the gradient by up to a quarter, or by 0.04 × 10²¹ V/m² where it is small.", "Where the asymmetry is near 1, Vzz's sign and axis say little.", "The remaining notes are on the crystal's structure and ground state.", "The magnetic order is undecided, since the lowest states are too close to rank with confidence.", "The Ru ions lie on a symmetry axis and, by a rough count from the net moment, may have their d level partly filled. Uniform strains that split it led to no clearly lower state, but no run started from a Jahn–Teller distortion that alternates from ion to ion. So r²SCAN+U could have missed a gap that needs such a distortion, or an order of the orbitals or charges.", "The electrons with a U may settle in several states, and this is the lowest that a search found in this cell.", "The crystal comes out as a metal with its U, which suits insulators: a U favours moments, and an order of charges or orbitals that would open a gap can be missed.", "The ground state leaves out spin–orbit coupling, which is strong on Ru, and can change or remove the moments, and with them the order and any gap."]}, "run_times": {"this_property": ["r²SCAN+U single point with electric field gradients, 2 runs (9 atoms, spin-polarised): 57 s (13×13×13 k-mesh) and 87 s (4,352 k-points) on 16 vCPUs (AMD EPYC).", "r²SCAN+U single point (9 atoms, 10×10×10 k-mesh, spin-polarised): 33 s on 16 vCPUs (AMD EPYC).", "Together these used 47 vCPU-minutes."]}}